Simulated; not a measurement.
{"material": "amorphous Al₆₅Ta₂₈Hf₇ oxide", "family": "amorphous high-κ oxides", "design": {"base": "Al", "second": "Hf", "second_percent": 7, "third": "Ta", "third_percent": 28, "fourth": null, "fourth_percent": 0, "nitrogen": 0}, "nominal_atomic_percent": {"Al": 23.09, "Hf": 2.49, "O": 64.48, "Ta": 9.95}, "method": "One cell of this glass, which learned potentials quenched from the melt and DFT then relaxed. One cell's values scatter about the glass's. Springs kept the hot anions from pairing. So fast a quench leaves more disorder than a real glass has, and the composition may really crystallise or unmix. VASP then calculated the cells in r²SCAN+rVV10 at one k-point, without spin. A cell counts as relaxed if no force is over 0.15 eV/Å. A learned potential proposes how the ions follow a strain or a field, and directions in which it slides are pinned. That can leave one cell's modulus a fifth too high. The moduli are Voigt's averages, an upper bound. Neighbours are counted within 1.32 times the cation's usual distance to its three nearest anions, and their means are over the cations. The mean bond length averages each kind of bond's median. The formation energy is from the elements' crystals and molecules, whose runs had their own cutoff and k-meshes, with no correction. The electrons' responses are plain r²SCAN's. The spectrum is of independent electrons on a finer mesh, with the empty bands raised by HSE06's shift. Tauc's line is fitted where α is 30,000 to 200,000 per cm, and no gap is given where it ends well below the cells' lowest transitions. The index is at 633 nm, from ε∞ in a finite field, with that spectrum's dispersion.", "check_against_measurements": {"summary": "Against measurements on dense films and bulk glasses of oxides and oxynitrides, this method's mean error, and its root-mean-square error in a change, were: density 1% low and 5% (45 cases); Young's modulus 18% low and 21% (29 cases); index 1% high and 3% (34 cases); dielectric constant κ 3% low and 37% (76 cases); Tauc gap 13% low and 23% (31 cases, and 1 with no value). Over amorphous materials of all sorts, they were 1% high and 2% for 50 bond lengths, and 1% high and 13% for 53 coordination numbers. No formation energy or thermal conductivity was compared.", "properties": {"density": {"bar": "met", "least_change_taken_as_resolved": "12%"}, "Young's modulus": {"bar": "missed, with an error in a change of 21% (23% among films), against a bar of 11% and 64% for predicting no change", "least_change_taken_as_resolved": "26%"}, "refractive index": {"bar": "missed, with an error in a change of 4.1% among films, against a bar of 3.5% and 19% for predicting no change", "least_change_taken_as_resolved": "7%"}, "dielectric constant κ": {"bar": "missed, with an error in a change of 37% (45% among films), against a bar of 15% and 90% for predicting no change", "least_change_taken_as_resolved": "57%"}, "Tauc gap": {"bar": "missed, with an error in a change of 23%, against a bar of 9% and 39% for predicting no change", "least_change_taken_as_resolved": "26%"}, "mean bond length": {"bar": "missed, with an error in a change of 2.7% among films, against a bar of 2% and 22% for predicting no change", "least_change_taken_as_resolved": "4%"}, "mean coordination number": {"bar": "missed, with an error in a change of 13% (15% among films), against a bar of 10% and 69% for predicting no change", "least_change_taken_as_resolved": "17%"}}}, "atoms_in_the_cell": {"Al": 24, "Hf": 2, "O": 65, "Ta": 10}, "density_g_per_cm3": 5.084, "youngs_modulus_gpa": 121.718, "mean_coordination": 4.861, "mean_bond_length_angstrom": 1.876, "formation_energy_ev_per_atom": -3.164, "static_dielectric_constant": 10.175, "refractive_index": 1.81, "tauc_gap_ev": 5.085, "bulk_modulus_gpa": 96.097, "shear_modulus_gpa": 47.218, "electronic_dielectric_constant": 3.193, "hse06_gap_between_levels_at_gamma_ev": 5.162, "failures": [], "structure_from_the_learned_potential": {"cubic_cell_side_angstrom": 10.806, "positions_angstrom": {"Al": [[9.949, 2.912, 9.916], [0.023, 2.972, 7.136], [1.023, 1.994, 4.149], [9.09, 5.179, 3.1], [10.568, 8.716, 0.512], [10.636, 0.065, 8.454], [7.738, 3.654, 7.116], [7.47, 10.518, 8.046], [5.621, 4.697, 5.584], [1.453, 3.139, 1.124], [4.567, 7.076, 7.282], [8.324, 6.333, 0.839], [2.796, 4.871, 7.259], [4.773, 9.256, 2.177], [0.19, 5.937, 0.295], [8.82, 9.499, 5.973], [5.995, 1.846, 2.561], [3.394, 4.748, 0.256], [0.409, 0.457, 0.673], [2.34, 7.223, 9.477], [10.417, 10.673, 3.384], [2.668, 7.265, 1.8], [2.335, 9.643, 3.966], [7.69, 6.822, 6.417]], "Hf": [[3.843, 1.014, 0.413], [3.099, 4.26, 3.779]], "O": [[9.383, 7.542, 0.171], [2.585, 2.443, 4.983], [10.594, 1.859, 8.546], [4.82, 9.341, 0.362], [9.301, 10.581, 4.704], [2.622, 8.932, 9.247], [7.453, 1.366, 3.331], [0.119, 2.188, 0.424], [4.442, 5.459, 6.561], [1.079, 4.295, 7.624], [6.754, 7.255, 0.707], [1.332, 8.409, 4.676], [3.021, 8.972, 2.498], [7.775, 5.099, 10.529], [10.253, 6.006, 4.094], [5.195, 5.026, 3.923], [5.294, 2.213, 10.183], [5.999, 7.494, 6.127], [1.265, 0.19, 3.912], [8.311, 2.426, 10.211], [5.889, 0.463, 5.152], [7.512, 5.824, 2.512], [9.785, 5.41, 1.518], [6.504, 3.572, 8.417], [10.776, 10.181, 10.111], [8.682, 6.539, 7.909], [4.646, 7.206, 2.13], [10.733, 2.304, 5.538], [2.209, 6.205, 3.241], [8.769, 7.854, 5.554], [2.947, 6.522, 8.013], [9.416, 4.026, 7.481], [2.21, 5.11, 5.451], [10.267, 1.61, 3.15], [10.263, 4.643, 9.833], [3.821, 4.711, 1.987], [0.998, 7.569, 1.068], [10.423, 10.026, 1.76], [3.161, 6.607, 0.091], [5.242, 2.98, 6.127], [3.062, 2.871, 0.402], [3.682, 0.56, 9.274], [5.072, 0.417, 1.948], [3.597, 3.612, 8.291], [3.792, 1.037, 7.011], [1.558, 3.204, 2.874], [0.625, 6.76, 9.435], [7.114, 9.688, 6.524], [1.542, 4.775, 0.519], [4.62, 2.486, 3.521], [7.273, 9.543, 9.488], [6.453, 3.233, 1.564], [7.249, 5.071, 6.114], [3.689, 10.351, 4.825], [4.076, 8.901, 6.874], [5.753, 9.0, 3.651], [1.25, 10.526, 7.473], [2.081, 0.485, 1.03], [5.229, 4.982, 0.113], [8.725, 3.734, 3.938], [8.024, 2.205, 6.181], [9.217, 10.322, 7.591], [0.376, 6.625, 6.66], [6.308, 0.946, 8.056], [5.413, 7.377, 8.802]], "Ta": [[5.594, 5.621, 1.995], [6.815, 3.549, 10.484], [2.992, 10.174, 7.942], [4.318, 1.523, 5.172], [5.502, 9.402, 5.416], [0.998, 6.573, 4.841], [6.067, 8.345, 10.196], [10.349, 5.733, 8.123], [4.916, 2.236, 8.264], [8.774, 1.983, 4.468]]}}, "structure_relaxed_by_dft": {"cubic_cell_side_angstrom": 10.797, "positions_angstrom": {"Al": [[9.936, 2.907, 9.92], [0.015, 2.971, 7.136], [1.037, 1.995, 4.151], [9.084, 5.186, 3.111], [10.556, 8.709, 0.51], [10.62, 0.064, 8.447], [7.725, 3.645, 7.112], [7.468, 10.51, 8.035], [5.613, 4.694, 5.582], [1.463, 3.118, 1.122], [4.553, 7.072, 7.276], [8.314, 6.344, 0.848], [2.79, 4.866, 7.259], [4.763, 9.241, 2.169], [0.195, 5.922, 0.306], [8.808, 9.482, 5.965], [6.0, 1.855, 2.545], [3.383, 4.737, 0.248], [0.409, 0.455, 0.677], [2.333, 7.229, 9.47], [10.407, 10.664, 3.384], [2.662, 7.257, 1.797], [2.34, 9.641, 3.96], [7.685, 6.809, 6.403]], "Hf": [[3.849, 1.0, 0.407], [3.112, 4.26, 3.772]], "O": [[9.35, 7.558, 0.168], [2.599, 2.434, 4.982], [10.568, 1.858, 8.541], [4.805, 9.354, 0.353], [9.293, 10.576, 4.707], [2.621, 8.934, 9.231], [7.459, 1.379, 3.312], [0.12, 2.184, 0.425], [4.44, 5.45, 6.568], [1.071, 4.295, 7.627], [6.733, 7.242, 0.717], [1.378, 8.394, 4.696], [3.01, 8.968, 2.488], [7.771, 5.11, 10.53], [10.264, 5.997, 4.095], [5.181, 5.035, 3.926], [5.294, 2.196, 10.184], [5.99, 7.477, 6.115], [1.265, 0.189, 3.921], [8.295, 2.423, 10.209], [5.91, 0.449, 5.131], [7.505, 5.823, 2.524], [9.772, 5.421, 1.527], [6.492, 3.571, 8.414], [10.771, 10.173, 10.102], [8.667, 6.54, 7.894], [4.625, 7.206, 2.106], [10.73, 2.319, 5.532], [2.231, 6.193, 3.244], [8.746, 7.842, 5.518], [2.936, 6.519, 8.007], [9.4, 4.024, 7.483], [2.21, 5.092, 5.457], [10.265, 1.614, 3.152], [10.25, 4.638, 9.839], [3.831, 4.703, 1.975], [0.985, 7.556, 1.084], [10.419, 10.018, 1.76], [3.144, 6.598, 0.09], [5.249, 2.976, 6.119], [3.066, 2.863, 0.394], [3.673, 0.571, 9.251], [5.074, 0.417, 1.955], [3.583, 3.6, 8.289], [3.797, 1.025, 6.989], [1.575, 3.188, 2.871], [0.621, 6.754, 9.446], [7.106, 9.667, 6.523], [1.54, 4.762, 0.538], [4.633, 2.49, 3.51], [7.266, 9.558, 9.494], [6.44, 3.258, 1.563], [7.238, 5.061, 6.114], [3.704, 10.338, 4.81], [4.066, 8.882, 6.851], [5.755, 8.972, 3.631], [1.236, 10.532, 7.453], [2.082, 0.492, 1.035], [5.213, 4.98, 0.085], [8.715, 3.747, 3.956], [8.025, 2.191, 6.191], [9.21, 10.298, 7.582], [0.385, 6.635, 6.669], [6.296, 0.941, 8.037], [5.394, 7.397, 8.794]], "Ta": [[5.592, 5.617, 1.976], [6.802, 3.564, 10.466], [2.98, 10.171, 7.911], [4.339, 1.518, 5.152], [5.501, 9.375, 5.398], [1.018, 6.562, 4.853], [6.062, 8.351, 10.19], [10.339, 5.727, 8.127], [4.899, 2.216, 8.264], [8.775, 1.985, 4.468]]}}, "run_times": ["melt and quench on the learned potential PET-MAD-S 1.6 (with VASP's single points, to correct its pressure), 6 runs (99 to 101 atoms): 6,914 to 9,198 s each on 4 vCPUs (AMD EPYC).", "r²SCAN+rVV10 relaxation in VASP, 6 runs (99 to 101 atoms): 324 to 535 s each on 16 vCPUs (AMD EPYC, Intel Xeon).", "r²SCAN response to a field in VASP, 4 runs (99 to 101 atoms): 931 to 2,385 s each on 16 vCPUs (AMD EPYC, Intel Xeon).", "r²SCAN+rVV10 force constants in VASP, 4 runs (99 to 101 atoms): 547 to 1,205 s each on 16 vCPUs (AMD EPYC, Intel Xeon).", "r²SCAN+rVV10 elastic constants in VASP, 6 runs (99 to 101 atoms): 655 to 1,349 s each on 16 vCPUs (AMD EPYC, Intel Xeon).", "HSE06 levels in VASP, 4 runs (99 to 101 atoms): 144 to 292 s each on 16 vCPUs (AMD EPYC).", "r²SCAN optical spectrum in VASP, 4 runs (99 to 101 atoms): 625 to 1,012 s each on 16 vCPUs (AMD EPYC)."]}